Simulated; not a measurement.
{"formula": "Cs2NpF8", "space_group": "I4/mmm", "property": "effective masses", "method": {"name": "r²SCAN without spin–orbit coupling or phonons, as the bare bands' conductivity masses, averaged over each edge's carriers at 300 K", "program": "The DFT code and BoltzTraP2 26.3.1"}, "notes": ["A carrier's mass is the harmonic mean over directions.", "The distance to the next band is the least at one k-point, among the states within 0.1 eV of the edge.", "A density-of-states mass is that of one band with both spins which would hold as many carriers.", "The moments are held in their order, which a real crystal may have lost at 300 K. Another order, even of nearly the same energy, can halve or double a heavy mass.", "Values are capped at 50 mₑ. A heavier mass is only rough, and the interpolation's noise can make it far too light.", "In reality an actinide's 5f bands are much changed by spin–orbit coupling and by correlation, which are left out, so the figures for any edge that is made of them are only a rough guide.", "Coordinates of k are in the reciprocal axes of the conventional cell.", "The remaining notes are on the crystal's structure and ground state.", "A partly filled 5f shell has several states in r²SCAN, and a calculation can end in one that is up to 0.1 eV per atom above the lowest, with another gap and another ranking of the magnetic orders.", "The ground state's moments on neptunium are the spins alone, without the orbital moments that spin–orbit coupling brings. The real moments on neptunium, and their order, may be quite different, or they may vanish.", "r²SCAN puts the filled 5f levels of neptunium too high and the empty ones too low, so the real gap may be much wider than r²SCAN's, as it was by 1.5 to 2 eV in our tests of three dioxides.", "With spin–orbit coupling a gap in r²SCAN is usually too narrow, so it needn't be nearer the real one than the gap without.", "r²SCAN can choose the wrong magnetic order, or give one to a crystal that really has none."], "caution": "Some of these results are doubtful; see the notes after them.", "values": {"electron_mass_mₑ": "over 50", "electron_masses_by_direction_mₑ": {"in the ab plane": "over 50", "along c": "over 50"}, "electron_density_of_states_mass_mₑ": 29, "effective_density_of_conduction_states_at_300_K_per_cm3": 4e+21, "conduction_bottom_at": "zone-boundary point k = (0.5, 0.5, 0)", "distance_to_the_next_conduction_band_of_its_spin_eV": 0.0, "distance_to_the_conduction_bottom_of_the_other_spin_eV": 0.76, "hole_mass_mₑ": "over 50", "hole_masses_by_direction_mₑ": {"in the ab plane": "over 50", "along c": "over 50"}, "hole_density_of_states_mass_mₑ": 16, "effective_density_of_valence_states_at_300_K_per_cm3": 1.7e+21, "valence_top_at": "zone-boundary point k = (0, 0, 1)", "distance_to_the_next_valence_band_of_its_spin_eV": 1.36, "distance_to_the_valence_top_of_the_other_spin_eV": 1.45}, "structure": {"cell": {"a": 7.061, "c": 11.173}, "sites": [["Cs", "4d", 0, 0.5, 0.25], ["Np", "2a", 0, 0, 0], ["F", "16m", 0.1732, 0.1732, 0.1091]], "relaxed_in": "r²SCAN", "starting_structure": "a guess, made by putting other elements into another crystal's structure, and relaxing or resizing it with learned potentials"}, "ground_state": {"method": "r²SCAN", "program": "dft", "energy_above_hull_meV_per_atom": 0, "magnetic_order": "ferromagnetic", "kind_of_order_is_decided_in_this_method": false}, "notes_on_the_results": {"notes": ["Electrons, whose edge lies at the zone-boundary point k = (0.5, 0.5, 0): 210 mₑ in the ab plane and 250 along c, with a harmonic mean of 220. Their density-of-states mass, that of one band with both spins which would hold as many carriers as all their valleys do, is 29.4 mₑ. At the edge's own wavevector, the next band of its spin lies 0.02 eV higher. Among the states within 0.1 eV of the edge, that vertical distance falls to zero. The other spin's edge lies about 0.76 eV higher.", "Holes, whose edge lies at the zone-boundary point k = (0, 0, 1): 210 mₑ in the ab plane and 86 along c, with a harmonic mean of 140. Their density-of-states mass, that of one band with both spins which would hold as many carriers as all their valleys do, is 16.3 mₑ. At the edge's own wavevector, the next band of its spin lies 1.44 eV lower. Among the states within 0.1 eV of the edge, that vertical distance falls to about 1.36 eV. The other spin's edge lies about 1.45 eV lower.", "The gap of these bands, 0.89 eV, is well under HSE06's, 3.23, so their edges may be other states than the real ones, or have other shapes.", "The remaining notes are on the crystal's structure and ground state.", "The magnetic order is undecided, since the lowest states are too close to rank with confidence."], "on_the_method": {"known_error": "We have no test on magnets or on bands as narrow as its electrons' and holes', whose masses depend strongly on the functional, and whose real carriers often hop as small polarons."}}, "run_times": {"this_property": ["r²SCAN single point with band energies, 4 runs (11 atoms, 128 k-points, spin-polarised): from 8 s (bands at 40 k-points) to 43 s (bands at 320 k-points) on 16 vCPUs, summing to 98 s.", "BoltzTraP2, band interpolation and Boltzmann transport (11 atoms, 4 bands, 27 irreducible k-points): 4 s on 4 vCPUs (Intel Xeon).", "Together these used 26 vCPU-minutes."]}}